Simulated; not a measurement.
{"formula": "YSe", "space_group": "P6_3/mmc", "property": "relaxed structure and formation energy", "method": {"name": "r²SCAN", "program": "dft", "known_error": "On compounds other than oxides and halides in our tests, it missed measured formation enthalpies by 0.06 eV per atom and volumes by 1.6% on average. Its competing phases and elements may have used any of our builds. Put on one zero, their energies agreed within 0.13 meV per atom in nine of ten, but about one magnetic run in fifty ended in another state."}, "notes": ["A learned potential took the relaxation's first steps, and DFT finished it. No distortion of lower symmetry was looked for, except any that an order of spins or orbitals brings, so the crystal may be unstable against one.", "The hull is built from a list of measured and predicted phases of these elements, in the same method. Most of those were relaxed by a learned potential and then loosely by DFT, which in a few left the potential's cell as it was.", "In our tests the cohesive energies of 22 transition metals missed by 0.4 eV per atom on average, and a compound carries its elements' errors in proportion.", "The states at the Fermi level are averaged over about 0.1 eV.", "A label such as Se1 counts that element's sites, in the structure's order.", "The formation energy is relative to hcp Y (ferromagnetic in r²SCAN, unlike the real metal; the moments lower that metal by about 40 meV per Y atom) and trigonal Se."], "structure": {"cell": {"a": 4.011, "c": 13.836}, "sites": [["Y", "4f", "1/3", "2/3", 0.6164], ["Se", "2a", 0, 0, 0], ["Se", "2c", "1/3", "2/3", 0.25]], "relaxed_in": "r²SCAN", "before_relaxation": {"source": "a calculated one from the Open Quantum Materials Database", "space_group": "P6_3/mmc", "cell": {"a": 4.012, "c": 13.889}, "sites": [["Y", "4f", "1/3", "2/3", 0.6167], ["Se", "2a", 0, 0, 0], ["Se", "2c", "1/3", "2/3", 0.25]]}}, "values": {"formation_energy_eV_per_atom": -2.011, "energy_above_hull_meV_per_atom": 0, "cohesive_energy_eV_per_atom": 5.33, "band_gap_eV": 0.0, "states_at_fermi_level_per_eV_per_atom": 0.29, "unenhanced_sommerfeld_coefficient_mJ_per_K2_per_mol_of_atoms": 0.69, "density_g_per_cm3": 5.78, "volume_Å3_per_atom": 24.1, "magnetic_order": "none", "dimensions_of_bonding": 3, "is_polar": false, "nearest_neighbours_Å": {"Y–Se": 2.82}, "neighbours": {"Y": "6 Se (3 at 2.82 and 3 at 2.96 Å) and 1 Y at 3.70 Å [YSe₆ octahedron, angles 85 to 92°]", "Se1": "6 Y at 2.82 Å", "Se2": "6 Y at 2.96 Å"}, "lowest_mixture_of_other_formulas": [{"formula": "Y5Se6", "space_group": "C2/m", "share_of_atoms": 0.5, "formation_energy_eV_per_atom": -2.145, "structure_is_from": "Alexandria"}, {"formula": "Y6Se5", "space_group": "C2/m", "share_of_atoms": 0.5, "formation_energy_eV_per_atom": -1.817, "structure_is_from": "Alexandria"}], "energy_above_that_mixture_meV_per_atom": -30}, "measured": ["Measured on YSe (Fm-3m): band gap 0 eV (a metal, no gap).", "Measured on YSe (Fm-3m): volume 23.76 Å³/atom (diffraction).", "Measured on YSe (Fm-3m): volume 23.19 Å³/atom (diffraction)."], "notes_on_the_results": {"notes": ["Through its 6 Se, Y shares a face with 1 Y, edges with 9 Y, and corners with 9 Y (Y–Se–Y 134 to 180°).", "Another structure of this formula, a measured one (COD 1538958) in space group Fm-3m, lies 3 meV per atom above the crystal, which counts as a tie, and has nearly the same volume.", "The relaxed crystal is itself among the listed phases, one from OQMD.", "No lower state came from starting with parallel spins.", "Its electrons could fill whole bands, but these overlap the next by at least 0.73 eV."]}, "run_times": {"relaxation_and_ground_state": ["The learned potential PET-MAD, first guess at the structure, which DFT may not use (8 atoms): 14 s on 4 vCPUs (Intel Xeon).", "r²SCAN single point, 5 runs (8 atoms): from 6 s (72 k-points, spin-polarised) to 15 s (576 k-points) on 4 vCPUs (AMD EPYC), summing to 51 s.", "r²SCAN relaxation (8 atoms, 243 k-points, 4 steps): 6 s on 4 vCPUs (AMD EPYC).", "r²SCAN single point with band energies (8 atoms, 300 k-points, bands at 108 k-points): 20 s on 4 vCPUs (AMD EPYC).", "Together these used 6.1 vCPU-minutes."]}}